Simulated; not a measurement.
{"property": "binding energies and charge levels of a defect pair", "host": "4H-SiC", "formula": "SiC", "space_group": "P6_3mc", "defect": "B on a site of C next to P on a site of Si", "symbol": "B_C–P_Si", "method": "The defects' values and the gaps are calculated by DFT, and not measured. The main ones are the hybrid HSE06's, with r²SCAN's beside them where those were obtained. The program is the DFT code, a plane-wave PAW code, at 420 eV, with one mean-value k-point in each supercell. In every functional the cell is held at r²SCAN's lattice, and the host's sites and the distances between them are r²SCAN's. At each charge r²SCAN relaxed many starts in the small cell (sites, bonds made or broken, spins and random moves), and the best of those in the main cell. HSE06 then relaxed the best few at the charges that might be stable, with further starts where a carrier might settle on one atom. In the main cell the lowest states' energies add r²SCAN's change from that k-point to a 2×2×2 mesh. Charged cells have Kumagai and Oba's correction (Phys. Rev. B 89, 195205), by our own code, with the static permittivity. Band edges are the perfect crystal's in the same functional, a hybrid's from a coarse mesh plus r²SCAN's change to a fine one, and they aren't shifted to the measured gap. As a check of the size, r²SCAN's lowest structures were relaxed again in the large cell. There is no spin–orbit coupling, dispersion term or vibrational energy. Each run's spin is collinear and fixed. Open shells with no net spin were tried only on dangling bonds in a covalent crystal, or where some moments had turned over by themselves. Holes on separate anions were mostly tried only with parallel spins, so their net spin is undecided.", "known_error": "Against 60 measured levels of pairs, most of them in Si and none a deep one in an oxide, this method's HSE06 missed by 0.09 eV on average and by at most 0.42, so close levels or spins may be in the wrong order, and 14 of the 60 came out metastable or at or beyond a band's edge. Against 18 measured binding energies HSE06 missed by 0.21 eV on average and by at most 0.74, nearly always binding too strongly. Other functionals' values weren't checked against measurements. Levels in wide-gap oxides and nitrides are probably less sure, since they move with the share of exact exchange. The large cell moved about 95% of r²SCAN's levels and bindings by 0.09 eV or less, though it tends to move a layered host's further. Searching 61 defects again, with three times the random moves, found a lower state in HSE06 for 5 of them, by 0.2 to 0.5 eV, and at 7 of 183 stable charges.", "definitions": "The two parts are nearest neighbours of their kinds of site, and an interstitial lies beside its partner or on an atom beside it. A binding energy is the separate parts' energy less the pair's, so it's positive where they attract. At a fixed charge the parts share it in the cheapest way that their counted states allow, which may leave a hole (h⁺) or an electron (e⁻) to the crystal. At a given Fermi level each has its own stable charge, and electrons come and go at that level. A neutral defect is the lowest of its neutral state and its charged ones with their carriers given to the crystal, at the band's edge or self-trapped. Each charge has the lowest sites, shape and spin that were found for it, so a level may join states on unlike sites. Levels are thermodynamic. Stable charges, structures and unlabelled values are HSE06's. A level at or just beyond an edge is of a localised state, and may lie inside the real gap, above all where HSE06's is too narrow. Another functional's values are for the same charges, from its own valence band, and may lie outside its own gap. They're left out where no such state was obtained in it, or its lowest isn't counted. A state isn't counted if a carrier has over 30% of its weight spread on the far half of the atoms, so shallow, hydrogen-like levels are missing, and such a donor or acceptor shows as charged across the gap. Nor is one in which the host breaks down at an extreme charge, by joining its anions with more holes than the parts bring or by further atoms leaving their sites, though most that have a milder charge's shape do count, as do most pairs with v_O at +2. Such states weren't searched in full. A state's energy is its cell's less the perfect cell's, with its electrons exchanged at the valence band's top and no reservoir for its atoms. Its nearest atoms are in Å from its middle. An atom's moment is the spin in its share of the cell, which can be a neighbour's dangling bond's. A small v is a vacancy.", "notes_with_values_in_HSE06_unless_they_name_another_method": [], "band_gap_eV": {"HSE06": 3.14, "r2SCAN": 2.6}, "binding_energies": {"at_fixed_charge": [{"reaction": "B_C(0) + P_Si(+1) → B_C–P_Si(+1)", "binding_eV": {"HSE06": 0.73, "r2SCAN": 0.77, "r2SCAN_in_the_large_cell": 0.86}}, {"reaction": "B_C(-1) + P_Si(+1) → B_C–P_Si(0)", "binding_eV": {"HSE06": 1.21, "r2SCAN": 1.21, "r2SCAN_in_the_large_cell": 1.21}}], "by_fermi_level_in_HSE06": [{"fermi_level": "the valence band's top", "reaction": "B_C(+1) + P_Si(+1) + e⁻ → B_C–P_Si(+1)", "binding_eV": {"HSE06": 0.63}}, {"fermi_level": "mid-gap", "reaction": "B_C(-1) + P_Si(+1) → B_C–P_Si(0)", "binding_eV": {"HSE06": 1.21}}, {"fermi_level": "the conduction band's bottom", "reaction": "B_C(-1) + P_Si(+1) → B_C–P_Si(0)", "binding_eV": {"HSE06": 1.21}}], "between_neutral_defects_in_HSE06": {"binding_eV": {"HSE06": 3.76}, "with_their_carriers_in_the_crystal": ["P_Si(+1)"]}, "further_apart_in_r2SCAN": {"charge": 0, "about": "Some pairings beyond nearest neighbours, on the nearest pair's kinds of site, each relaxed once at its spin, with no search. A negative energy means that it's bound more strongly.", "pairings": [{"sites_apart_Å": 3.15, "energy_above_the_nearest_pair_eV": {"r2SCAN": 0.83}}, {"sites_apart_Å": 3.61, "energy_above_the_nearest_pair_eV": {"r2SCAN": 0.84}}, {"sites_apart_Å": 4.4, "energy_above_the_nearest_pair_eV": {"r2SCAN": 0.84}}]}}, "stable_charges_in_HSE06": [1, 0], "charge_transition_levels": [{"transition": "(+1/0)", "above_valence_band_eV": {"HSE06": 0.11, "r2SCAN": -0.1, "r2SCAN_in_the_large_cell": -0.04}, "below_conduction_band_in_HSE06_eV": 3.03}], "parts_alone": {"B_C": {"stable_charges_in_HSE06": [1, 0, -1], "charge_transition_levels": [{"transition": "(+1/0)", "above_valence_band_eV": {"HSE06": 0.09, "r2SCAN": -0.1, "r2SCAN_in_the_large_cell": -0.04}, "below_conduction_band_in_HSE06_eV": 3.05}, {"transition": "(0/-1)", "above_valence_band_eV": {"HSE06": 0.6, "r2SCAN": 0.34, "r2SCAN_in_the_large_cell": 0.31}, "below_conduction_band_in_HSE06_eV": 2.54}]}, "P_Si": {"stable_charges_in_HSE06": [1], "charge_transition_levels": []}}, "states": [{"method": "HSE06, with r²SCAN's change to the finer mesh in its energy", "charge": 2, "stable_for_fermi_levels_eV": null, "net_spin_μB": 2, "structure": "One B lies on a 4-fold site of C, with 1 P at 1.87 Å and 3 Si at 2.03 to 2.04 Å. One P lies on a 4-fold site of Si, with 3 C at 1.82 Å and 1 B at 1.87 Å. Those two atoms are 1.87 Å apart. Its largest moments, in μB, are 0.60 on B.", "energy_eV": {"HSE06": -23.313}, "of_which_Kumagai_Oba_correction_eV": 0.614}, {"method": "HSE06, with r²SCAN's change to the finer mesh in its energy", "charge": 1, "stable_for_fermi_levels_eV": [0.0, 0.11], "net_spin_μB": 1, "structure": "One B lies on a 4-fold site of C, with 1 P at 1.87 Å and 3 Si at 1.95 to 2.03 Å. One P lies on a 4-fold site of Si, with 3 C at 1.82 Å and 1 B at 1.87 Å. Those two atoms are 1.87 Å apart. Its largest moments, in μB, are 0.32 on B.", "energy_eV": {"HSE06": -23.648}, "of_which_Kumagai_Oba_correction_eV": 0.161, "nearest_atoms": ["B -0.01 -0.02 0.93", "P 0.01 0.02 -0.93", "C 1.51 0.88 -1.51", "C -1.49 0.88 -1.51", "C 0.01 -1.71 -1.51", "Si -1.60 -0.89 1.67", "Si 1.63 -0.86 1.68", "Si 0.04 1.87 1.70"], "next_state_found": {"method": "HSE06, with r²SCAN's change to the finer mesh in its energy", "higher_by_eV": {"HSE06": 0.04}, "net_spin_μB": 1, "structure": "One B lies on a 4-fold site of C, with 1 P at 1.86 Å and 3 Si at 1.96 to 2.02 Å. One P lies on a 4-fold site of Si, with 3 C at 1.82 to 1.83 Å and 1 B at 1.86 Å. Those two atoms are 1.86 Å apart. Its largest moments, in μB, are 0.33 on B."}}, {"method": "HSE06, with r²SCAN's change to the finer mesh in its energy", "charge": 0, "stable_for_fermi_levels_eV": [0.11, 3.14], "net_spin_μB": 0, "structure": "One B lies on a 4-fold site of C, with 1 P at 1.85 Å and 3 Si at 1.94 Å. One P lies on a 4-fold site of Si, with 3 C at 1.83 Å and 1 B at 1.85 Å. Those two atoms are 1.85 Å apart.", "energy_eV": {"HSE06": -23.537}, "of_which_Kumagai_Oba_correction_eV": 0, "nearest_atoms": ["B 0.00 0.00 0.92", "P 0.00 0.00 -0.92", "C 1.49 0.86 -1.54", "C -1.49 0.86 -1.54", "C 0.00 -1.73 -1.54", "Si 0.00 1.81 1.62", "Si 1.57 -0.91 1.62", "Si -1.57 -0.91 1.62"], "next_state_found": {"method": "HSE06, with r²SCAN's change to the finer mesh in its energy", "higher_by_eV": {"HSE06": 0.03}, "net_spin_μB": 0, "structure": "One B lies on a 4-fold site of C, with 1 P at 1.85 Å and 3 Si at 1.94 Å. One P lies on a 4-fold site of Si, with 3 C at 1.83 to 1.85 Å and 1 B at 1.85 Å. Those two atoms are 1.85 Å apart."}}], "search": {"charges_tried": [-2, -1, 0, 1, 2, 3, 4], "r2SCAN_relaxations_in_the_small_cell": 295, "r2SCAN_relaxations_in_the_main_cell": 24, "HSE06_relaxations": 8}, "host_crystal": {"lattice": "relaxed in r²SCAN", "primitive_cell_Å": ["3.0775 0.0000 0.0000", "-1.5388 2.6652 0.0000", "0.0000 0.0000 10.0765"], "atoms_Å": ["Si 0.0000 0.0000 10.0762", "Si 0.0000 0.0000 5.0380", "Si 0.0000 1.7768 2.5194", "Si 1.5388 0.8884 7.5577", "C 0.0000 0.0000 1.8885", "C 0.0000 0.0000 6.9268", "C 0.0000 1.7768 4.4143", "C 1.5388 0.8884 9.4526"], "static_permittivity_in_r2SCAN_xx_yy_zz": [9.7, 9.7, 10.4], "supercells": {"small": {"atoms": 96, "nearest_image_Å": 10.7}, "main": {"atoms": 160, "nearest_image_Å": 12.3, "matrix": [[0, 4, 0], [2, -1, -1], [-5, -2, 0]], "k_point": [0.188, 0.145, 0.25]}, "large": {"atoms": 320, "nearest_image_Å": 15.9}}}, "run_times": ["search of many r²SCAN relaxations, four at a time, in the small cell, 11 runs (96 atoms): 249 to 892 s each on 16 vCPUs (AMD EPYC).", "r²SCAN relaxation, in the main cell, 28 runs: 28 to 93 s each on 8 vCPUs (AMD EPYC, Intel Xeon).", "HSE06 band edges, in the primitive cell (8 atoms): 8 s on 32 vCPUs (AMD EPYC).", "r²SCAN band edges, in the primitive cell, 2 runs (8 atoms): 6 to 10 s each on 32 vCPUs (AMD EPYC).", "HSE06 relaxation, in the main cell, 9 runs: 5 to 11 s each on one H100.", "r²SCAN single point, in the main cell on 2×2×2 k-points, 21 runs: 32 to 103 s each on 16 vCPUs (AMD EPYC, Intel Xeon).", "r²SCAN single point, in the main cell, 8 runs: 17 to 56 s each on 8 vCPUs (AMD EPYC).", "r²SCAN relaxation, in the large cell: 31 s on 32 vCPUs (AMD EPYC).", "r²SCAN relaxation, in the large cell, 2 runs: 4 to 10 s each on one H100."]}